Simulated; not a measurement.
{"formula": "La2Pd3Al4Ge", "space_group": "P-4m2", "property": "optical response and colour of a metal", "method": {"name": "r²SCAN", "program": "dft", "known_error": "In our tests on 21 metals, its reflectance near 633 nm missed the measured one by 4 percentage points in the median, but by 19 to 28 in copper, TiN and AuAl₂, and in an earlier test by 38 in VN."}, "notes": ["The spectrum is that of independent particles, without local fields or spin–orbit coupling. The free electrons' damping isn't calculated, but taken as 0.1 eV. The transitions between bands are smeared by 0.1 eV, and their lifetimes, which would smooth peaks and dips, are left out.", "A reflectance is a flat surface's at normal incidence, and the colour is that of its mirror reflection in daylight. They and ε are means over polarisations. The film is free-standing and has that mean ε, and the sunlight is AM1.5G. The sphere is far smaller than the wavelength, and a value for a range is a mean over photon energy.", "r²SCAN misplaces the f levels of La, so the transitions from or to them are unreliable.", "The lowest plasmon is taken as the first energy at which ε₁ rises through zero with an ε₂ under 2, or under 5 if that zero is sharp. The strongest peak of energy loss can lie far higher. Over 8 eV ε₁ often grazes zero, so the plasmon can be many eV wide, and another zero could have counted. Its energy hasn't been tested against measurement."], "values": {"unscreened_plasma_energy_of_free_electrons_eV": 3.98, "least_unscreened_plasma_energy_over_polarisations_eV": 2.22, "polarisation_of_plasmon_and_onset": "across c", "lowest_plasmon_eV": 13.24, "interband_onset_eV": null, "reflectance_percent": {"450 nm": 54, "550 nm": 56, "633 nm": 56, "650 nm": 56}, "permittivity_at_633_nm": {"ε1": -3.6, "ε2": 19}, "interband_ε2": {"0.5 eV": 91, "0.75 eV": 53, "1 eV": 31, "1.25 eV": 21, "1.5 eV": 21, "2 eV": 18, "3 eV": 7.8, "5 eV": 7.6}, "plasmonic_quality_−ε1/ε2_at_633_nm": 0.19, "colour_CIELAB": {"L*": 80, "a*": -1, "b*": 3, "C*": 3}, "sunlight_absorbed_by_an_opaque_piece_percent": 39, "daylight_through_a_10_nm_film_percent": 26, "width_of_hyperbolic_range_eV": 0.0, "absorption_of_a_small_sphere_in_water_um2_per_um3": {"400 to 700 nm": 22, "700 to 1350 nm": 6.1}, "mean_interband_ε2_from_800_to_2500_nm": 39}, "structure": {"cell": {"a": 4.39, "c": 10.306}, "sites": [["La", "2g", 0, 0.5, 0.248], ["Pd", "1a", 0, 0, 0], ["Pd", "2g", 0, 0.5, 0.6253], ["Al", "1c", 0.5, 0.5, 0.5], ["Al", "1d", 0, 0, 0.5], ["Al", "2g", 0, 0.5, 0.8649], ["Ge", "1b", 0.5, 0.5, 0]], "relaxed_in": "r²SCAN", "starting_structure": "a calculated one from the Alexandria database"}, "ground_state": {"method": "r²SCAN", "program": "dft", "energy_above_hull_meV_per_atom": 82, "magnetic_order": "none"}, "notes_on_the_results": {"notes": ["The free electrons' plasma energy is 3.98 eV (4.6 across c and 2.2 along c). The plasmon is given for light polarised across c, where the crystal conducts best. That polarisation's ε₁ first rises through zero at 3.26 eV, but with an ε₂ of 7.0 that is too damped to count as a plasmon. The lowest zero that is sharp, or has little loss, is the plasmon at 13.24 eV.", "Up to 8 eV, the mean ε₂ of the transitions between bands has a local peak of 9.5 at 3.6 eV. For light polarised across c, the ε₂ of the transitions between bands is already over 1 at 0.3 eV, the lowest energy that is looked at, so no onset is given. A clear window, in which it stays under 1 just above the plasmon, is looked for only where the plasmon lies under 5 eV.", "At 633 nm, depending on the polarisation, it reflects 54% across c and 61% along c, a contrast of 7 points.", "Between 0.5 and 5 eV, a small sphere of it in water absorbs with its most prominent peak at 3.08 eV, where its cross-section for each volume is 40 μm² per μm³ and ε is −2.2 + 7.2i for the polarisation that absorbs most. By 5 eV that cross-section has risen further, to 63. The sphere's plasmon needs ε₁ near −3.5 and a small ε₂.", "From 3.61 eV to 4.50 eV, ε₁ is negative for one polarisation and positive for another, and that is the widest of several such stretches. But to count as hyperbolic it has to be larger in size than ε₂ in both, and no such range is 0.05 eV wide. Within that stretch it comes nearest at 3.84 eV, where ε is −0.78 + 8.9i across c and 1.0 + 9.2i along c."]}, "run_times": {"this_property": ["r²SCAN single point with independent-particle optics (10 atoms, 294 k-points, 147-point k-mesh for the optics, 151 bands, k·p interpolation between the k-points): 72 s on 4 vCPUs (AMD EPYC)."]}}